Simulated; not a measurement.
{"formula": "CsAu", "space_group": "Pm-3m", "property": "an insulator's quasiparticle gap, as photoemission measures it", "method": {"name": "G₀W₀, starting from the crystal as relaxed in r²SCAN", "program": "dft", "settings": {"start": "r²SCAN"}, "as_run": ["G₀W₀ from r²SCAN, by the DFT code, on the structure that r²SCAN relaxed in the DFT code, with the screening's full dependence on frequency and without spin–orbit coupling or phonons."], "by_quantity": ["band gap, least direct gap: G₀W₀ from r²SCAN"], "in_general": "One step of many-body perturbation theory corrects a starting functional's band edges for screened exchange and correlation. Excitons, phonons and spin–orbit coupling, which usually lower absorption edges, are left out. Started from r²SCAN it averaged 0.1 eV above 24 simple solids' measured gaps, and started from HSE06 0.3, scattering by 0.2. From r²SCAN, shallow filled d levels left gaps too narrow, by 1.4 eV in CuCl and 0.5 in ZnO, probably partly because our basis is incomplete. The DFT code calculates the quasiparticle levels. Our own scripts extrapolate them in plane waves and k-points, interpolate the corrections onto the crystal's denser bands, and for heavy atoms may estimate spin–orbit coupling from its effect in r²SCAN."}, "notes": ["G₀W₀ from r²SCAN, by the DFT code, on the structure that r²SCAN relaxed in the DFT code, with the screening's full dependence on frequency and without spin–orbit coupling or phonons."], "structure": {"cell": {"a": 4.274}, "sites": [["Cs", "1a", 0, 0, 0], ["Au", "1b", 0.5, 0.5, 0.5]], "relaxed_in": "r²SCAN", "starting_structure": "a measured one from the Crystallography Open Database"}, "values": {"band_gap_by_G₀W₀_from_r²SCAN_in_eV": 2.43, "least_direct_gap_by_G₀W₀_from_r²SCAN_in_eV": 3.09, "excess_of_the_least_direct_gap_over_the_band_gap_by_G₀W₀_from_r²SCAN_in_eV": 0.67}, "notes_on_the_results": {"notes": ["Band gap by G₀W₀: 2.43 eV, indirect, from R to X. The least direct gap is 3.09 eV, at R.", "In r²SCAN, G₀W₀'s two edge states lie 1.32 eV apart. With bare exact exchange in place of r²SCAN's exchange and correlation they would lie 4.8 eV apart, so screening takes back 2.4 eV. The quasiparticles' weights Z are 0.79 at the top and 0.81 at the bottom.", "Convergence: 256 k-points, with the screening and the empty bands cut off at 100 eV, give an unconverged 2.22 eV. Extrapolating the mesh, from 128 and 256 points, changes that by +0.01 eV. Extrapolating the basis, by runs with harder PAW files and cutoffs of up to 400 eV on a coarser mesh, and by a remainder that is fitted to higher cutoffs in small cells, changes it by +0.20 eV. The numerical error is about ±0.06 eV, mostly from the basis."], "on_the_method": {"caveats": ["The numerical error is about ±0.06 eV, mostly from the basis."], "uncertainty_of_the_calculation": {"band gap": "0.06 eV"}}}, "run_times": {"this_calculation": ["G₀W₀@r²SCAN quasiparticle energies with their ground state, 6 runs (2 atoms): from 3 s (2×2×2 k-mesh, 191 bands, 100 eV screening cutoff) to 3.1 min (2×2×2 k-mesh, 1,433 bands, 400 eV screening cutoff) on 4 vCPUs (AMD EPYC), summing to 5.8 min.", "r²SCAN single point with band energies (2 atoms, 108 k-points, bands at 19 k-points): 2 s on 4 vCPUs (AMD EPYC).", "r²SCAN+SOC single point with band energies (2 atoms, 108 k-points, with a search for the band edges over many further k-points): 10 s on 4 vCPUs (AMD EPYC).", "Together these used 24 vCPU-minutes."]}}